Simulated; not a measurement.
{"formula": "MgCrSe2", "space_group": "P4/mmm", "property": "optical response and colour of a metal", "method": {"name": "r²SCAN", "program": "dft", "known_error": "In our tests on 21 metals, its reflectance near 633 nm missed the measured one by 4 percentage points in the median, but by 19 to 28 in copper, TiN and AuAl₂, and in an earlier test by 38 in VN."}, "notes": ["The spectrum is that of independent particles, without local fields or spin–orbit coupling. The free electrons' damping isn't calculated, but taken as 0.1 eV. The transitions between bands are smeared by 0.1 eV, and their lifetimes, which would smooth peaks and dips, are left out.", "A reflectance is a flat surface's at normal incidence, and the colour is that of its mirror reflection in daylight. They and ε are means over polarisations. The film is free-standing and has that mean ε, and the sunlight is AM1.5G. The sphere is far smaller than the wavelength, and a value for a range is a mean over photon energy. The dip is the lowest clear local minimum from 390 to 750 nm, and its place is only rough.", "These are the figures of the magnetic order that is given, and can change much with that order. The plasma energy and colour can be far off if the moments are false.", "The lowest plasmon is taken as the first energy at which ε₁ rises through zero with an ε₂ under 2, or under 5 if that zero is sharp. The strongest peak of energy loss can lie far higher.", "The remaining notes are on the crystal's structure and ground state.", "Without a U, r²SCAN can turn an insulating sulfide or selenide with moments into a metal, as r²SCAN did GaV₄S₈ in our tests, though most such metals had no gap in HSE06 either.", "r²SCAN can give a metal moments that are too large, or that the real one lacks, and can choose the wrong order.", "r²SCAN puts the magnetic metals Cr, Fe and Co too low in energy beside many of their compounds, so this crystal's energy above the hull may be too high."], "caution": "The crystal's structure or ground state is in some doubt; see the notes after the results.", "structure": {"cell": {"a": 3.815, "c": 5.395}, "sites": [["Mg", "1a", 0, 0, 0], ["Cr", "1d", 0.5, 0.5, 0.5], ["Se", "1b", 0, 0, 0.5], ["Se", "1c", 0.5, 0.5, 0]], "relaxed_in": "r²SCAN", "starting_structure": "a calculated one from the Alexandria database"}, "values": {"unscreened_plasma_energy_of_free_electrons_eV": 3.43, "polarisation_of_plasmon_and_onset": "none, as they are those of the mean ε", "lowest_plasmon_eV": 1.6, "interband_onset_eV": null, "width_of_clear_window_above_plasmon_eV": 0.65, "reflectance_percent": {"450 nm": 18, "550 nm": 14, "633 nm": 7, "650 nm": 6}, "permittivity_at_633_nm": {"ε1": 2.8, "ε2": 0.62}, "dip_in_reflectance": {"wavelength_nm": 710, "reflectance_percent": 3}, "interband_ε2": {"0.5 eV": 11, "0.75 eV": 20, "1 eV": 5.0, "1.25 eV": 1.4, "1.5 eV": 0.88, "2 eV": 0.45, "3 eV": 1.4, "5 eV": 6.6}, "colour_CIELAB": {"L*": 42, "a*": -5, "b*": -12, "C*": 13}, "sunlight_absorbed_by_an_opaque_piece_percent": 64, "daylight_through_a_10_nm_film_percent": 87, "width_of_hyperbolic_range_eV": 0.0, "absorption_of_a_small_sphere_in_water_um2_per_um3": {"400 to 700 nm": 3.9, "700 to 1350 nm": 26}, "mean_interband_ε2_from_800_to_2500_nm": 7.6}, "ground_state": {"method": "r²SCAN", "program": "dft", "energy_above_hull_meV_per_atom": 27, "magnetic_order": "antiferromagnetic"}, "notes_on_the_results": {"notes": ["With the transitions between bands, the lowest plasmon lies at 1.60 eV, where the mean ε₁ rises through zero and ε₂, with the free electrons' part, is 1.0. By axis, the lowest plasmons are: 1.60 eV across c and 1.59 eV along c.", "Up to 8 eV, the mean ε₂ of the transitions between bands has local peaks of 21 at 0.7 eV, 9.9 at 5.5 eV and 10 at 6.8 eV. It is already over 1 at 0.3 eV, the lowest energy that is looked at, so no onset is given. But it falls under 1 higher up. Counting only energies below 5 eV, it stays there longest from 1.44 eV, and that stretch ends at 2.24 eV. It stays under 1 from the plasmon up to 2.24 eV, which is a clear window of 0.65 eV.", "Between 0.5 and 5 eV, a small sphere of it in water absorbs with its most prominent peak at 1.34 eV, where its cross-section for each volume is 85 μm² per μm³ and ε is −3.3 + 1.6i. The sphere's plasmon needs ε₁ near −3.5 and a small ε₂.", "From 7.45 eV to 7.60 eV, ε₁ is negative for one polarisation and positive for another, and that is the widest of several such stretches. But to count as hyperbolic it has to be larger in size than ε₂ in both, and no such range is 0.05 eV wide. Within that stretch it comes nearest at 7.56 eV, where ε is −0.28 + 7.6i across c and 0.33 + 7.4i along c.", "The remaining notes are on the crystal's structure and ground state.", "The Cr ions lie on a symmetry axis and, by a rough count from the net moment, may have their d level partly filled, and no run started from a Jahn–Teller distortion that alternates from ion to ion. So r²SCAN could have missed a gap that needs such a distortion, or an order of the orbitals or charges."]}, "run_times": {"this_property": ["r²SCAN single point with independent-particle optics (8 atoms, 1,296 k-points, 113 bands, k·p interpolation between the k-points, spin-polarised): 63 s on 16 vCPUs (AMD EPYC)."]}}